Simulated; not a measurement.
{"formula": "ZrO2", "space_group": "P2_1/c", "property": "the elastic constants, and the bulk, shear and Young's moduli", "method": {"name": "small strains, starting from the crystal as relaxed in rVV10", "program": "VASP 6.6.1", "run_in": "rVV10", "as_run": ["VASP strained the relaxed crystal, in rVV10."], "by_quantity": ["bulk modulus: rVV10, Hill's mean"], "in_general": "The cell is strained slightly along each independent direction, its atoms are relaxed, and the elastic constants are read from the stresses, in the ground state's own method and magnetic order. The moduli are Hill's means for a dense polycrystal at 0 K. They say how a perfect crystal gives at first, and nothing of when it yields or breaks. Our DFT code, VASP or ABINIT gives the forces and stresses, and our own scripts fit the constants to them. Outside our DFT code they also relax the atoms, and they correct VASP's stress for its cutoff."}, "notes": ["VASP strained the relaxed crystal, in rVV10."], "structure": {"cell": {"a": 5.208, "b": 5.27, "c": 5.396, "beta": 99.33}, "sites": [["Zr", "4e", 0.2243, 0.0414, 0.2903], ["O", "4e", 0.0513, 0.7429, 0.5226], ["O", "4e", 0.4318, 0.1692, 0.6543]], "relaxed_in": "rVV10", "starting_structure": "a measured one from the Crystallography Open Database"}, "values": {"bulk_modulus_in_GPa": 182, "shear_modulus_in_GPa": 84, "Young's_modulus_in_GPa": 218}, "notes_on_the_results": {"notes": ["Elastic constants in GPa (atoms relaxed under strains of about 1%, x along a and y in the plane of a and b): C₁₁ = 302, C₁₂ = 163, C₁₃ = 89.8, C₂₂ = 359, C₂₃ = 158, C₃₃ = 240, C₄₄ = 77.1, C₅₅ = 81.1, C₆₆ = 117, C₁₅ = 39.5, C₂₅ = −6.3, C₃₅ = 1.0, C₄₆ = −9.3.", "A polycrystal, by Hill's mean: bulk modulus 182 GPa, shear modulus 83.7 GPa, Young's modulus 218 GPa, Poisson's ratio 0.30."]}, "run_times": {"this_calculation": ["The learned potential PET-OMat, finite-difference Hessian to precondition DFT's relaxation, 9 runs (12 atoms): 12 to 14 s each on 4 vCPUs (AMD EPYC), summing to 1.9 min.", "VASP, rVV10 relaxation in a fixed cell for the elastic constants, 9 runs (12 atoms, 126 k-points): from 2.0 min (4 steps) to 6.3 min (3 steps) on 16 vCPUs, summing to 34 min.", "Together these used 9.3 vCPU-hours."]}}